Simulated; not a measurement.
{"property": "hyperfine couplings of a paramagnetic defect, as ESR and ENDOR would see them", "host": "wurtzite ZnO", "formula": "ZnO", "defect": "Ag on a site of Zn next to In on a site of Zn", "symbol": "Ag_Zn–In_Zn", "charge": 1, "spin_S": "1/2", "method": "Every coupling is calculated by DFT, and not measured, in the plane-wave PAW program VASP 6.6.1 (a patched build), with the tensors as in Szász, Hornos, Marsman and Gali (Phys. Rev. B 88, 075202). Each is under its method's name: the screened hybrid HSE06; DD-PBE0, an unscreened hybrid with a share of 1/ε∞ = 0.229 of exact exchange (with ε∞ from r²SCAN in our DFT code); the meta-GGA r²SCAN; or the GGA PBEsol. With less exact exchange a trapped carrier tends to spread further. The cell has 140 sites, on r²SCAN's lattice from our DFT code, with the Γ point alone, a cutoff of 400 eV and the PAW files Ag_sv_GW, In_d, O and Zn_GW. The starting structure and the spin came from an earlier search over sites, shapes and spins, in r²SCAN and HSE06 in our DFT code. HSE06 relaxed it at that spin, aiming at forces under 0.05 eV/Å. Each method was then made self-consistent at that one structure and spin, from HSE06's orbitals. To show the one k-point's error, which is probably smaller in the hybrids, PBEsol was also run on a 2×2×2 Monkhorst–Pack mesh. The contact term includes VASP's perturbative term for the core's polarisation at Ag and O, which VASP finds with a GGA's potential in every method. It leaves out the frozen core's polarisation at In and Zn. The calculation is scalar-relativistic, with no spin–orbit coupling, and so has no g shift and no orbital term. It has no vibrations either. Nuclear spins, moments and abundances are from EasySpin's table, after Stone (IAEA INDC(NDS)-0658 and 0650). For Zn the quadrupole moment is from Stone's later table (INDC(NDS)-0833).", "lab_check": "For transition-metal guests' own nuclei, the method missed its check against 28 measured couplings: HSE06's median error in a coupling's size was 39%, with 8 within 30%. DD-PBE0's was 39%, r²SCAN's 51% and PBEsol's 48%. Even the 16 d³ and d⁵ ions of V to Fe, which have little orbital moment, were all too small in size in HSE06, by 30 to 57%. The 5 d⁷ and d⁸ ions of Co, Ni and Cu, whose orbital term is left out, were all too large, by 15 to 216%. For nuclei other than transition-metal guests' own, the method passed its check against 73 measured couplings of 45 centres: HSE06's median error in a coupling's size was 7%, with 65 within 30%. DD-PBE0's was 7%, r²SCAN's 10% and PBEsol's 19%. HSE06's median error in 16 measured quadrupole couplings' sizes was 8%, and 58 of 71 centres had the point group of their source's model. Signs weren't checked, and many of the measured values were read from abstracts or from others' tables. Another 8 measured centres have no finished calculation.", "known_error": "In tests in HSE06 on a few centres, the largest coupling of the atom with the most spin changed by up to 7% in a cell twice as large (5 centres, in SiC, AlN, Si₃N₄ and HfO₂), by up to 3% with a higher cutoff and finer grids (9 centres), and by under 1% when relaxed further (10). In the first two of those tests, weaker couplings changed by up to 11% and 6%. All of those were at the Γ point. For five more centres in smaller cells of InGaZnO₄, In₂O₃ and ZnO, three of them at a mean-value point, the higher cutoff and finer grids changed none by over 4%. In narrower gaps the spin reaches further, and the errors are larger: for Se⁺ in Si, in PBEsol, 512 sites on a mesh changed the nearest Si's coupling by about 20%, and a weaker one by over a factor of two. Each PAW file was tested on a few small radicals or free ions, against all-electron X2C in PySCF in the same functional, with the coupling's operator by our own code. Each isotope below has VASP's error in a for the worst test with s-like spin, and for the worst with pure p or d spin, whose a comes from polarisation alone, where there was such a test. Those errors are percentages of the all-electron HSE06 value, and a positive one lies on the side away from zero. With p or d spin, much of r²SCAN's and PBEsol's difference from HSE06 in a is this error in the core's treatment, so b and the atoms' spins compare the functionals more fairly. The field gradients weren't tested in that way. Quadrupole couplings of B, Zn, Ga, Ge and In may be somewhat off. Searching 61 defects again, with three times the random moves, found a lower state at 7 of their 183 stable charges (4%).", "definitions": "Couplings are for H = S·A·I, with the state's whole spin S, and include the sign of the isotope's magnetic moment. The isotropic part a is the contact term. The axial part b is half of the dipolar principal value of largest size, so an axial tensor has a + 2b along its axis and a − b across it. At g = 2, 28.0 MHz splits a line by 1 mT. Vzz is the electric field gradient's principal value of largest size, and η is |Vxx − Vyy|/|Vzz|. In the methods other than HSE06, b and Vzz are from the principal values whose axes lie nearest to HSE06's. An atom's spin is the net spin, in electrons, of all the space that is nearer to it than to any other atom, so a vacancy's is shared among its neighbours. The parts by angular momentum are those within its PAW sphere, which misses much of a diffuse orbital and can take in some of a neighbour's. Places are in Å from the defect's middle. They and the axes are in the Cartesian frame of the primitive cell below. A small v is a vacancy.", "notes": ["Spin lies in the d shell of Ag. Except in high-spin d⁵ and octahedral d³, the missing orbital term can change its couplings by up to a factor of three, or even their sign."], "structure_in_HSE06": {"in_words": "One Ag lies 0.40 Å from a 4-fold site of Zn, with 4 O at 2.06 to 2.38 Å. One In lies on a 4-fold site of Zn, with 4 O at 2.01 to 2.06 Å. Those two atoms are 3.55 Å apart.", "atoms_as_element_x_y_z_spin": ["Ag 0.96 1.50 -0.05 0.45", "In -0.96 -1.50 0.05 0.00", "O -1.07 0.40 -0.63 0.01", "O 0.71 -2.51 -0.56 0.00", "O -2.65 -2.49 -0.56 0.00", "O -0.96 -1.50 2.11 0.00", "O 0.57 3.46 -0.57 0.15", "O 2.45 0.15 -0.56 0.14", "O 0.69 1.31 2.11 0.18"]}, "spin_on_all_atoms_by_element": {"HSE06": {"Ag": 0.45, "In": 0.0, "O": 0.54, "Zn": 0.01}, "DD-PBE0": {"Ag": 0.44, "In": 0.0, "O": 0.54, "Zn": 0.02}, "r²SCAN": {"Ag": 0.37, "In": 0.0, "O": 0.58, "Zn": 0.05}, "PBEsol": {"Ag": 0.33, "In": 0.0, "O": 0.58, "Zn": 0.08}, "PBEsol on the mesh": {"Ag": 0.35, "In": 0.0, "O": 0.58, "Zn": 0.07}}, "isotopes": {"¹⁰⁷Ag": {"I": "1/2", "γ/2π_MHz/T": -1.731, "natural_abundance_percent": 51.839, "tests_on_radicals": {"with pure d spin": {"all_electron_a_in_HSE06_MHz": 108, "VASP's_error_percent": {"HSE06": 2}}, "with s-like spin": {"all_electron_a_in_HSE06_MHz": -1759, "VASP's_error_percent": {"HSE06": 1, "r²SCAN": 1, "PBEsol": 0}}, "VASP's_error_in_b_in_HSE06_percent": 1}}, "¹¹⁵In": {"I": "9/2", "γ/2π_MHz/T": 9.386, "Q_barn": 0.77, "natural_abundance_percent": 95.71, "tests_on_radicals": {"with s-like spin": {"all_electron_a_in_HSE06_MHz": 3007, "VASP's_error_percent": {"HSE06": -3, "r²SCAN": 0, "PBEsol": 1}}, "with pure p spin": {"all_electron_a_in_HSE06_MHz": -489, "VASP's_error_percent": {"HSE06": -3, "r²SCAN": 2, "PBEsol": -2}}, "VASP's_error_in_b_in_HSE06_percent": 0}}, "¹⁷O": {"I": "5/2", "γ/2π_MHz/T": -5.774, "Q_barn": -0.0256, "natural_abundance_percent": 0.038, "tests_on_radicals": {"with s-like spin": {"all_electron_a_in_HSE06_MHz": -275, "VASP's_error_percent": {"HSE06": 3, "r²SCAN": 15, "PBEsol": 6}}, "with pure p spin": {"all_electron_a_in_HSE06_MHz": -58.8, "VASP's_error_percent": {"HSE06": 5, "r²SCAN": 69, "PBEsol": 19}}, "VASP's_error_in_b_in_HSE06_percent": 2}}, "⁶⁷Zn": {"I": "5/2", "γ/2π_MHz/T": 2.669, "Q_barn": 0.122, "natural_abundance_percent": 4.1, "tests_on_radicals": {"with s-like spin": {"all_electron_a_in_HSE06_MHz": 577, "VASP's_error_percent": {"HSE06": -2, "r²SCAN": -1, "PBEsol": 0}}, "VASP's_error_in_b_in_HSE06_percent": 3}}}, "about_the_shells": "No symmetry was imposed on the runs. The approximate point group has those of the crystal's operations that keep the nearby atoms within 0.07 Å (0.2 Å in a flexible network, if its bonds match), and the main spins and their couplings within 15%, in HSE06 or on a mesh if one was run. Spins and tensors are averaged over it, since the supercell and its k-point often have less symmetry than the defect. Where they split like nuclei by more than that, the group found is too low. A shell is the nuclei of one element that lie about as far from the defect's middle and whose principal values match within about 5% of the largest, by symmetry or by chance. Its values are their mean, and its place, neighbours and axis are those of one of them. Only the defect's own atoms, those with the most spin and the most strongly coupled are given, and none that lies nearly as close to the defect's image in the next cell. The values are for one frozen structure, whose spin can be gathered on fewer atoms than ESR finds. A real centre that hops or tunnels between like distortions shows their average, and one on another of the host's sites may differ.", "approximate_point_group": "C1", "shells": [{"nucleus": "¹⁰⁷Ag", "count": 1, "role": "the defect's own and the one with the most spin in HSE06", "place_Å": "0.96 1.50 -0.05", "neighbours": "4 O at 2.06 to 2.38 Å", "spin_on_each_atom": {"HSE06": 0.446, "DD-PBE0": 0.441, "r²SCAN": 0.373, "PBEsol": 0.332, "PBEsol on the mesh": 0.348}, "spin_in_its_sphere_in_HSE06": {"p": 0.003, "d": 0.427}, "isotropic_a_MHz": {"HSE06": 53.9, "DD-PBE0": 50.1, "PBEsol": -8.88, "PBEsol on the mesh": -3.87}, "core's_part_of_a_in_HSE06_MHz": 16.3, "axial_b_MHz": {"HSE06": 26.2, "DD-PBE0": 25.8, "r²SCAN": 20.9, "PBEsol": 18.5, "PBEsol on the mesh": 19.2}, "principal_values_in_HSE06_MHz": [106, 46.9, 8.56], "axis_of_b_in_HSE06": "0.86 0.49 0.15"}, {"nucleus": "¹¹⁵In", "count": 1, "role": "the defect's own", "caution": "Some of these results are doubtful; see the notes after them.", "place_Å": "-0.96 -1.50 0.05", "from_the_nearest_atom_with_the_most_spin_Å": 3.55, "neighbours": "4 O at 2.01 to 2.06 Å", "spin_on_each_atom": {"HSE06": 0.0, "DD-PBE0": 0.0, "r²SCAN": 0.0, "PBEsol": 0.0, "PBEsol on the mesh": 0.0}, "isotropic_a_MHz": {"HSE06": -4.12, "DD-PBE0": -3.96, "r²SCAN": -6.44, "PBEsol": -1.44, "PBEsol on the mesh": -7.84}, "axial_b_MHz": {"HSE06": -0.25, "DD-PBE0": -0.26, "r²SCAN": -0.28, "PBEsol": -0.33, "PBEsol on the mesh": -0.35}, "principal_values_in_HSE06_MHz": [-4.62, -4.05, -3.7], "axis_of_b_in_HSE06": "-0.23 0.02 0.97", "quadrupole_coupling_eQVzz/h_MHz": {"HSE06": -95.6, "DD-PBE0": -95.1, "r²SCAN": -90.4, "PBEsol": -89.6, "PBEsol on the mesh": -89.7}, "η_in_HSE06": 0.43, "notes_on_the_results": {"caution": ["Between the one k-point and the mesh, PBEsol differs by over a third in this shell's largest hyperfine coupling, so every method is rough there."]}}, {"nucleus": "¹⁷O", "count": 1, "place_Å": "0.69 1.31 2.11", "from_the_nearest_atom_with_the_most_spin_Å": 2.19, "neighbours": "3 Zn at 1.97 to 1.98 Å and 1 Ag at 2.19 Å", "spin_on_each_atom": {"HSE06": 0.181, "DD-PBE0": 0.18, "r²SCAN": 0.168, "PBEsol": 0.15, "PBEsol on the mesh": 0.154}, "spin_in_its_sphere_in_HSE06": {"s": 0.007, "p": 0.16}, "isotropic_a_MHz": {"HSE06": -45.5, "DD-PBE0": -44.2, "r²SCAN": -46.9, "PBEsol": -30.9, "PBEsol on the mesh": -27.8}, "core's_part_of_a_in_HSE06_MHz": 26.1, "axial_b_MHz": {"HSE06": -30.5, "DD-PBE0": -30.3, "r²SCAN": -27.8, "PBEsol": -23.7, "PBEsol on the mesh": -24.3}, "principal_values_in_HSE06_MHz": [-106, -15.1, -15.0], "axis_of_b_in_HSE06": "-0.15 -0.11 0.98", "quadrupole_coupling_eQVzz/h_MHz": {"HSE06": -3.04, "DD-PBE0": -3.0, "r²SCAN": -2.58, "PBEsol": -2.32, "PBEsol on the mesh": -2.28}, "η_in_HSE06": 0.16}, {"nucleus": "¹⁷O", "count": 1, "place_Å": "0.57 3.46 -0.57", "from_the_nearest_atom_with_the_most_spin_Å": 2.06, "neighbours": "3 Zn at 1.94 to 1.99 Å and 1 Ag at 2.06 Å", "spin_on_each_atom": {"HSE06": 0.152, "DD-PBE0": 0.152, "r²SCAN": 0.148, "PBEsol": 0.134, "PBEsol on the mesh": 0.139}, "spin_in_its_sphere_in_HSE06": {"s": 0.004, "p": 0.131}, "isotropic_a_MHz": {"HSE06": -21.9, "DD-PBE0": -20.8, "r²SCAN": -25.8, "PBEsol": -9.73, "PBEsol on the mesh": -11.4}, "core's_part_of_a_in_HSE06_MHz": 21.9, "axial_b_MHz": {"HSE06": -25.7, "DD-PBE0": -25.7, "r²SCAN": -24.5, "PBEsol": -21.4, "PBEsol on the mesh": -22.0}, "principal_values_in_HSE06_MHz": [-73.3, 4.01, 3.75], "axis_of_b_in_HSE06": "0.23 0.76 -0.61", "quadrupole_coupling_eQVzz/h_MHz": {"HSE06": -2.12, "DD-PBE0": -2.12, "r²SCAN": -1.91, "PBEsol": -1.66, "PBEsol on the mesh": -1.66}, "η_in_HSE06": 0.36}, {"nucleus": "¹⁷O", "count": 1, "place_Å": "2.45 0.15 -0.56", "from_the_nearest_atom_with_the_most_spin_Å": 2.07, "neighbours": "3 Zn at 1.93 to 1.99 Å and 1 Ag at 2.07 Å", "spin_on_each_atom": {"HSE06": 0.145, "DD-PBE0": 0.145, "r²SCAN": 0.144, "PBEsol": 0.133, "PBEsol on the mesh": 0.137}, "spin_in_its_sphere_in_HSE06": {"s": 0.004, "p": 0.125}, "isotropic_a_MHz": {"HSE06": -22.3, "DD-PBE0": -21.2, "r²SCAN": -26.2, "PBEsol": -10.2, "PBEsol on the mesh": -12.1}, "core's_part_of_a_in_HSE06_MHz": 20.9, "axial_b_MHz": {"HSE06": -24.6, "DD-PBE0": -24.5, "r²SCAN": -23.9, "PBEsol": -21.2, "PBEsol on the mesh": -21.6}, "principal_values_in_HSE06_MHz": [-71.4, 2.32, 2.11], "axis_of_b_in_HSE06": "0.78 -0.20 -0.59", "quadrupole_coupling_eQVzz/h_MHz": {"HSE06": -1.93, "DD-PBE0": -1.92, "r²SCAN": -1.79, "PBEsol": -1.59, "PBEsol on the mesh": -1.59}, "η_in_HSE06": 0.51}, {"nucleus": "¹⁷O", "count": 1, "place_Å": "0.68 1.31 -3.10", "from_the_nearest_atom_with_the_most_spin_Å": 3.06, "neighbours": "4 Zn at 1.97 to 2.01 Å", "spin_on_each_atom": {"HSE06": 0.014, "DD-PBE0": 0.014, "r²SCAN": 0.015, "PBEsol": 0.016, "PBEsol on the mesh": 0.017}, "spin_in_its_sphere_in_HSE06": {"s": 0.001, "p": 0.011}, "isotropic_a_MHz": {"PBEsol": -10.7, "PBEsol on the mesh": -7.85}, "core's_part_of_a_in_HSE06_MHz": 1.66, "axial_b_MHz": {"HSE06": -2.28, "DD-PBE0": -2.28, "r²SCAN": -2.36, "PBEsol": -2.35, "PBEsol on the mesh": -2.52}, "principal_values_in_HSE06_MHz": [-12.1, -5.31, -5.26], "axis_of_b_in_HSE06": "0.38 0.24 0.89", "quadrupole_coupling_eQVzz/h_MHz": {"HSE06": 0.63, "DD-PBE0": 0.64, "r²SCAN": 0.67, "PBEsol": 0.69, "PBEsol on the mesh": 0.69}, "η_in_HSE06": 0.27}, {"nucleus": "⁶⁷Zn", "count": 1, "place_Å": "0.63 3.22 -2.54", "from_the_nearest_atom_with_the_most_spin_Å": 3.05, "neighbours": "4 O at 1.95 to 1.99 Å", "spin_on_each_atom": {"HSE06": 0.005, "DD-PBE0": 0.005, "r²SCAN": 0.008, "PBEsol": 0.01, "PBEsol on the mesh": 0.01}, "spin_in_its_sphere_in_HSE06": {"s": -0.002, "p": -0.001, "d": 0.006}, "isotropic_a_MHz": {"HSE06": -6.32, "DD-PBE0": -6.22, "r²SCAN": -7.27, "PBEsol": -5.16, "PBEsol on the mesh": -4.45}, "axial_b_MHz": {"HSE06": 0.83, "DD-PBE0": 0.86, "r²SCAN": 1.19, "PBEsol": 1.26, "PBEsol on the mesh": 1.26}, "principal_values_in_HSE06_MHz": [-7.39, -6.9, -4.66], "axis_of_b_in_HSE06": "0.00 0.59 0.81", "quadrupole_coupling_eQVzz/h_MHz": {"HSE06": -5.71, "DD-PBE0": -5.73, "r²SCAN": -5.56, "PBEsol": -5.41, "PBEsol on the mesh": -5.41}, "η_in_HSE06": 0.92}, {"nucleus": "⁶⁷Zn", "count": 1, "place_Å": "2.30 0.32 -2.54", "from_the_nearest_atom_with_the_most_spin_Å": 3.06, "neighbours": "4 O at 1.96 to 1.99 Å", "spin_on_each_atom": {"HSE06": 0.004, "DD-PBE0": 0.004, "r²SCAN": 0.007, "PBEsol": 0.01, "PBEsol on the mesh": 0.009}, "spin_in_its_sphere_in_HSE06": {"s": -0.001, "p": -0.001, "d": 0.005}, "isotropic_a_MHz": {"HSE06": -5.82, "DD-PBE0": -5.71, "r²SCAN": -6.79, "PBEsol": -4.92, "PBEsol on the mesh": -4.28}, "axial_b_MHz": {"HSE06": 0.75, "DD-PBE0": 0.78, "r²SCAN": 1.09, "PBEsol": 1.17, "PBEsol on the mesh": 1.18}, "principal_values_in_HSE06_MHz": [-6.8, -6.33, -4.32], "axis_of_b_in_HSE06": "0.50 -0.31 0.81", "quadrupole_coupling_eQVzz/h_MHz": {"HSE06": 5.84, "DD-PBE0": 5.84, "r²SCAN": 5.63, "PBEsol": 5.47, "PBEsol on the mesh": 5.46}, "η_in_HSE06": 0.89}], "agreement_between_methods": {"about": "Each is against HSE06. The overlap is 1 − Σ|s − s′|/Σ(|s| + |s′|) over all atoms, and is 1 where their spins are the same. The counts and the mean are over the shells above that have a principal value of 5 MHz or more in HSE06, and the mean is of the changes' sizes, in the principal value whose axis lies nearest to that of HSE06's largest. DD-PBE0 has nearly HSE06's share of exact exchange in this host, so their agreement is little test.", "DD-PBE0": {"overlap_of_the_atoms'_spins": 0.99, "shells_with_the_same_sign_of_a": "7 of 7", "same_strongest_shell": true, "mean_change_in_the_largest_principal_value_percent": 2}, "r²SCAN": {"overlap_of_the_atoms'_spins": 0.91, "shells_with_the_same_sign_of_a": "7 of 7", "same_strongest_shell": true, "mean_change_in_the_largest_principal_value_percent": 12}, "PBEsol": {"overlap_of_the_atoms'_spins": 0.83, "shells_with_the_same_sign_of_a": "6 of 7", "same_strongest_shell": true, "mean_change_in_the_largest_principal_value_percent": 31}}, "host_crystal": {"space_group": "P6_3mc", "primitive_cell_Å": ["3.2354 0.0000 0.0000", "-1.6177 2.8020 0.0000", "0.0000 0.0000 5.2115"], "supercell_matrix": [[2, 4, -1], [1, -3, -1], [-4, -3, -1]], "nearest_image_Å": 12.4}, "run_times": ["a rough start in PBEsol or PBEsol+U, an HSE06 relaxation, and the couplings in HSE06 and then in the three other methods, and in PBEsol on a mesh, in VASP (140 atoms): 7,337 s on 32 vCPUs (AMD EPYC)."]}